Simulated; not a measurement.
{"formula": "Ba2FeS3", "space_group": "Pnma", "property": "magnetic ground state among collinear orders", "method": {"name": "r²SCAN+rVV10", "program": "dft", "known_error": "On insulators without a U in our tests, it told rightly whether a magnet has a net moment or is an antiferromagnet in 124 of 135, missed measured ordered moments by 0.4 μB on average, and gave an order to 9 of 22 that really have none. Its competing phases and elements may have used any of our builds. Put on one zero, their energies agreed within 0.13 meV per atom in nine of ten, but about one magnetic run in fifty ended in another state."}, "notes": ["The moments are spins alone, and a site's is that within a sphere whose radius is about 0.4 of its atom's shortest bond.", "A label such as S1 counts that element's sites, in the structure's order.", "r²SCAN's large moments can open a gap in a chalcogenide or pnictide of Fe, Co or Ni that is really a metal, as FeSe is, though a real gap may also be over twice as wide.", "r²SCAN puts the magnetic metals Cr, Fe and Co too low in energy beside many of their compounds, so this crystal's energy above the hull may be too high."], "caution": "Some of these results are doubtful; see the notes after them.", "values": {"magnetic_order": "antiferromagnetic", "kind_of_order_is_decided_in_this_method": true, "net_moment_μB_per_formula_unit": 0.0, "site_moments_μB": {"Fe": [3.19, -3.19], "S1": [0.07, -0.07], "S3": [0.06, -0.06]}, "list_of_orders": [{"order": "the ground state's order (spins opposed in all of the Fe–Fe pairs at 4.24 Å, none at 6.21 Å and half at 6.52 Å)", "energy_meV_per_magnetic_atom": -34}, {"order": "spins opposed in all of the Fe–Fe pairs at 4.24 Å, half at 6.21 Å and half at 6.52 Å", "energy_meV_per_magnetic_atom": -33}, {"order": "spins opposed in all of the Fe–Fe pairs at 4.24 Å, all at 6.21 Å and half at 6.52 Å", "energy_meV_per_magnetic_atom": -33}, {"order": "spins opposed in none of the Fe–Fe pairs at 4.24 Å, all at 6.21 Å and none at 6.52 Å", "energy_meV_per_magnetic_atom": -7.2}, {"order": "parallel spins", "energy_meV_per_magnetic_atom": 0}]}, "structure": {"cell": {"a": 12.132, "b": 4.218, "c": 12.316}, "sites": [["Ba", "4c", 0.0109, 0.25, 0.1735], ["Ba", "4c", 0.1737, 0.25, 0.5232], ["Fe", "4c", 0.2562, 0.25, 0.8032], ["S", "4c", 0.1357, 0.25, 0.9474], ["S", "4c", 0.2723, 0.25, 0.2171], ["S", "4c", 0.4394, 0.25, 0.8598]], "relaxed_in": "r²SCAN+rVV10", "starting_structure": "a calculated one from the Open Quantum Materials Database"}, "ground_state": {"method": "r²SCAN+rVV10", "program": "dft", "energy_above_hull_meV_per_atom": 10}, "notes_on_the_results": {"notes": ["By their coarse meshes of k-points, the list's energies can be several meV off.", "Spins are opposed in all of the Fe–Fe pairs at 4.22 Å. The spins form (010) layers 2.1 Å apart, two up and two down.", "This is the lowest state found from 13 collinear starts. The list's distances and energies, per Fe, are from rougher runs with fewer k-points, on the structure relaxed from parallel spins. With the two compared states relaxed and with the full k-points, this state lies 38 meV per Fe below parallel spins. The list leaves out further states, from −6.9 up."]}}